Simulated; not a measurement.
{"formula": "NbO", "space_group": "Pm-3m", "property": "vacancy", "of": {"defect": "O vacancy", "charge": 0}, "method": {"name": "r²SCAN supercell, relaxed in a fixed cell", "program": "dft", "known_error": "In 25 pure metals the vacancy's energy was 0.3 eV from the measured one on average and up to 1.1 eV off, and O's in twelve oxides 0.8 eV and up to 1.9; no alloy or metallic compound was checked, and of magnetic compounds only two oxides, whose O vacancies were 0.3 and 0.9 eV too high."}, "notes": ["It is in a supercell of 54 atoms that repeats every 9.4 Å.", "In the compound the chemical potential of O is at most its element's, and wherever it is lower, the vacancy costs less by as much."], "structure": {"cell": {"a": 4.218}, "sites": [["Nb", "3c", 0, 0.5, 0.5], ["O", "3d", 0.5, 0, 0]], "relaxed_in": "r²SCAN", "starting_structure": "a measured one from the Crystallography Open Database"}, "values": {"formation_energy_with_its_atom_put_in_its_element_eV": 6.08, "the_same_with_no_atom_moved_eV": 6.44, "element_as": "O₂ molecules", "change_of_net_moment_muB": 0.0}, "ground_state": {"method": "r²SCAN", "program": "dft", "energy_above_hull_meV_per_atom": 0, "magnetic_order": "none"}, "notes_on_the_results": {"notes": ["Relaxing moves the nearest atoms: 4 Nb by 0.13 Å inwards on average.", "A learned potential (PET-OMat) gave DFT its first guess, and found no other low minimum by pushing the atoms around this vacancy."]}, "run_times": {"this_property": ["The learned potential PET-OMat, relaxations of a supercell with a vacancy (53 atoms, 1 defect position): 22 s on 16 vCPUs (Intel Xeon).", "r²SCAN relaxation in a fixed cell, 2 runs (3×3×3 k-mesh): 69 s (54 atoms, 4 steps) and 3.4 min (53 atoms, 5 steps) on 16 vCPUs.", "r²SCAN single point, 5 runs: from 12 s (6 atoms, 1,944 k-points) to 3.0 min (53 atoms, 3×3×3 k-mesh, spin-polarised) on 16 vCPUs (AMD EPYC), summing to 7.3 min.", "r²SCAN single point (6 atoms, 243 k-points): 13 s on 4 vCPUs (Intel Xeon).", "Together these used 3.3 vCPU-hours.", "Its runs, timed or not, include those on the perfect crystal, but not any shared ones behind its element's energy."]}}